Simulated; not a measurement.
{"formula": "Ti4In3", "space_group": "P6_3/m", "property": "electric field gradients and quadrupole couplings", "method": {"name": "r²SCAN", "program": "dft", "known_error": "In our tests on 74 crystals, none a known magnet or with a U, 83 quadrupole couplings lay typically 10% from the measured ones, but small ones can be far off, and in four salts with nearly degenerate d orbitals Fe's Mössbauer splittings were mostly 1.6 to 3 times too large."}, "notes": ["The gradients are for atoms at rest. Vzz is the tensor's principal value of largest size. A coupling is the size of eQVzz/h, for the isotope's tabulated quadrupole moment Q (Stone, IAEA, INDC(NDS)-0833, 2021). A site's number counts its element's sites in the structure's order.", "Spin–orbit coupling is left out, which can move the gradients at and beside In. In our tests it moved some heavy elements' by next to nothing, and Bi's in Bi₂Se₃ by over half.", "The remaining notes are on the crystal's structure and ground state.", "r²SCAN can give a metal moments that are too large, or that the real one lacks, and can choose the wrong order."], "caution": "Some of these results are doubtful; see the notes after them.", "values": {"sites": {"Ti1": {"Vzz_1e21_V_per_m2": 1.78, "asymmetry": 0.53, "isotope": "49Ti", "quadrupole_coupling_size_MHz": 10.6, "highest_NQR_line_MHz": 2.21}, "Ti2": {"Vzz_1e21_V_per_m2": 2.17, "asymmetry": 0.42, "isotope": "49Ti", "quadrupole_coupling_size_MHz": 12.9, "highest_NQR_line_MHz": 2.72}, "In": {"Vzz_1e21_V_per_m2": 6.53, "asymmetry": 0.85, "Vzz_axis": "at right angles to c", "isotope": "115In", "quadrupole_coupling_size_MHz": 122, "highest_NQR_line_MHz": 19.1}}}, "structure": {"cell": {"a": 8.029, "c": 4.823}, "sites": [["Ti", "2c", "1/3", "2/3", 0.25], ["Ti", "6h", 0.0243, 0.2209, 0.25], ["In", "6h", 0.4584, 0.3745, 0.25]], "relaxed_in": "r²SCAN", "starting_structure": "a calculated one from the Open Quantum Materials Database"}, "ground_state": {"method": "r²SCAN", "program": "dft", "energy_above_hull_meV_per_atom": 87, "magnetic_order": "antiferromagnetic"}, "notes_on_the_results": {"notes": ["By Löwdin's projections, In's p orbital along the axis of Vzz holds 0.78 electrons, and the two across it 0.86 each on average. These counts move charge from anions to cations, so they compare only between sites with like neighbours, and to about 0.03 electron. In our tests an imbalance of under 0.2 electron followed the gradient poorly.", "At Ti1 and Ti2, a coarser mesh of k-points may change the gradient by up to a quarter, or by 0.04 × 10²¹ V/m² where it is small.", "The gradients are those of the magnetic state, whose order, uneven filling of the orbitals or slight distortion can give a site a gradient or an asymmetry that the structure's symmetry forbids. Where it makes a site's atoms differ, the largest is given. Vzz runs from +5.93 to +6.53 at In and from +1.79 to +2.17 at Ti2. An NQR line leaves out the hyperfine field of that order, which would split it.", "Where the asymmetry is near 1, Vzz's sign and axis say little.", "The remaining notes are on the crystal's structure and ground state.", "In its magnetic order, a distortion strains the crystal by up to 0.7% and shifts atoms by up to 0.05 Å, which is averaged out in the structure that is given."]}, "run_times": {"this_property": ["r²SCAN single point with electric field gradients, 2 runs (28 atoms, spin-polarised): 88 s (96 k-points) and 3.1 min (192 k-points) on 16 vCPUs (Intel Xeon).", "r²SCAN single point (28 atoms, 180 k-points, spin-polarised): 4.5 min on 16 vCPUs (Intel Xeon).", "Together these used 2.4 vCPU-hours."]}}